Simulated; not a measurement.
{"material": "amorphous Hf₆₁Al₂₃Ti₁₆ oxide", "family": "amorphous high-κ oxides", "design": {"base": "Hf", "second": "Ti", "second_percent": 16, "third": "Al", "third_percent": 23, "fourth": null, "fourth_percent": 0, "nitrogen": 0}, "nominal_atomic_percent": {"Al": 7.97, "Hf": 21.14, "O": 65.34, "Ti": 5.55}, "method": "One cell of this glass, which learned potentials quenched from the melt and DFT then relaxed. One cell's values scatter about the glass's. Springs kept the hot anions from pairing. So fast a quench leaves more disorder than a real glass has, and the composition may really crystallise or unmix. VASP then calculated the cells in r²SCAN+rVV10 at one k-point, without spin. A cell counts as relaxed if no force is over 0.15 eV/Å. A learned potential proposes how the ions follow a strain or a field, and directions in which it slides are pinned. That can leave one cell's modulus a fifth too high. The moduli are Voigt's averages, an upper bound. Neighbours are counted within 1.32 times the cation's usual distance to its three nearest anions, and their means are over the cations. The mean bond length averages each kind of bond's median. The formation energy is from the elements' crystals and molecules, whose runs had their own cutoff and k-meshes, with no correction. The electrons' responses are plain r²SCAN's. The spectrum is of independent electrons on a finer mesh, with the empty bands raised by HSE06's shift. Tauc's line is fitted where α is 30,000 to 200,000 per cm, and no gap is given where it ends well below the cells' lowest transitions. The index is at 633 nm, from ε∞ in a finite field, with that spectrum's dispersion.", "check_against_measurements": {"summary": "Against measurements on dense films and bulk glasses of oxides and oxynitrides, this method's mean error, and its root-mean-square error in a change, were: density 1% low and 5% (45 cases); Young's modulus 18% low and 21% (29 cases); index 1% high and 3% (34 cases); dielectric constant κ 3% low and 37% (76 cases); Tauc gap 13% low and 23% (31 cases, and 1 with no value). Over amorphous materials of all sorts, they were 1% high and 2% for 50 bond lengths, and 1% high and 13% for 53 coordination numbers. No formation energy or thermal conductivity was compared.", "properties": {"density": {"bar": "met", "least_change_taken_as_resolved": "12%"}, "Young's modulus": {"bar": "missed, with an error in a change of 21% (23% among films), against a bar of 11% and 64% for predicting no change", "least_change_taken_as_resolved": "26%"}, "refractive index": {"bar": "missed, with an error in a change of 4.1% among films, against a bar of 3.5% and 19% for predicting no change", "least_change_taken_as_resolved": "7%"}, "dielectric constant κ": {"bar": "missed, with an error in a change of 37% (45% among films), against a bar of 15% and 90% for predicting no change", "least_change_taken_as_resolved": "57%"}, "Tauc gap": {"bar": "missed, with an error in a change of 23%, against a bar of 9% and 39% for predicting no change", "least_change_taken_as_resolved": "26%"}, "mean bond length": {"bar": "missed, with an error in a change of 2.7% among films, against a bar of 2% and 22% for predicting no change", "least_change_taken_as_resolved": "4%"}, "mean coordination number": {"bar": "missed, with an error in a change of 13% (15% among films), against a bar of 10% and 69% for predicting no change", "least_change_taken_as_resolved": "17%"}}}, "atoms_in_the_cell": {"Al": 8, "Hf": 21, "O": 66, "Ti": 6}, "density_g_per_cm3": 7.924, "youngs_modulus_gpa": 195.2, "mean_coordination": 6.4, "mean_bond_length_angstrom": 2.046, "formation_energy_ev_per_atom": -3.575, "bulk_modulus_gpa": 162.276, "shear_modulus_gpa": 75.105, "failures": [], "structure_from_the_learned_potential": {"cubic_cell_side_angstrom": 10.381, "positions_angstrom": {"Al": [[9.609, 10.366, 2.32], [7.57, 4.441, 1.573], [7.861, 9.795, 5.028], [2.166, 9.697, 8.416], [5.647, 9.755, 6.593], [6.864, 3.509, 5.777], [7.615, 6.458, 5.051], [2.322, 6.564, 8.941]], "Hf": [[7.334, 7.621, 1.271], [2.491, 4.135, 0.535], [4.697, 9.34, 3.198], [6.705, 0.279, 0.179], [5.212, 5.359, 10.099], [9.964, 3.688, 5.259], [2.569, 7.746, 1.236], [7.645, 3.552, 8.827], [9.692, 8.914, 9.815], [10.173, 5.835, 0.654], [4.274, 1.922, 4.929], [4.719, 1.818, 8.486], [2.469, 0.819, 0.493], [4.285, 4.891, 6.555], [10.025, 7.491, 3.488], [0.946, 0.213, 5.161], [10.283, 6.704, 6.555], [5.064, 5.585, 3.457], [9.865, 2.436, 0.508], [1.162, 3.24, 8.018], [4.996, 2.652, 1.67]], "O": [[2.952, 3.446, 7.135], [9.447, 0.031, 5.776], [8.188, 3.055, 6.885], [4.653, 1.18, 0.243], [6.365, 3.646, 0.249], [1.338, 4.974, 9.338], [8.476, 8.115, 4.826], [4.068, 7.342, 2.562], [6.152, 9.242, 1.717], [0.985, 7.527, 5.033], [6.332, 2.083, 4.832], [4.606, 0.912, 6.633], [9.247, 8.632, 1.714], [7.632, 8.991, 9.94], [4.111, 8.685, 6.897], [6.615, 6.854, 3.586], [2.855, 2.454, 1.788], [6.215, 5.201, 5.45], [6.309, 3.842, 2.839], [8.651, 6.898, 10.11], [4.137, 6.059, 8.24], [9.426, 0.025, 8.482], [1.139, 9.921, 9.932], [7.273, 0.161, 6.625], [0.298, 9.534, 3.537], [2.921, 0.863, 8.773], [3.052, 9.229, 4.497], [0.212, 4.71, 6.951], [4.151, 4.602, 1.772], [8.666, 3.053, 2.079], [8.816, 4.344, 0.04], [10.242, 1.955, 4.05], [9.498, 7.889, 8.018], [3.189, 6.124, 0.162], [5.361, 10.011, 8.806], [8.199, 6.228, 6.802], [8.164, 3.62, 4.492], [0.884, 7.355, 10.121], [4.176, 3.886, 4.636], [5.961, 9.448, 4.806], [8.823, 6.087, 2.153], [5.632, 3.421, 7.265], [6.416, 5.839, 1.323], [9.504, 2.579, 8.873], [6.67, 1.522, 1.803], [5.71, 7.406, 10.029], [0.353, 2.036, 6.584], [1.436, 2.496, 9.966], [4.585, 1.042, 3.163], [0.656, 1.159, 1.748], [4.01, 3.541, 9.687], [8.842, 0.62, 0.69], [3.82, 6.432, 5.197], [3.053, 8.344, 9.292], [6.813, 1.697, 9.0], [8.213, 0.35, 3.483], [6.812, 5.417, 8.761], [1.088, 6.792, 2.191], [0.681, 4.04, 1.498], [1.609, 9.603, 6.779], [2.309, 1.591, 4.441], [3.093, 9.633, 1.635], [6.42, 8.079, 7.428], [9.434, 5.836, 4.753], [1.811, 6.928, 7.297], [1.19, 4.114, 4.135]], "Ti": [[1.331, 2.636, 3.182], [7.686, 7.108, 8.317], [8.871, 1.068, 7.249], [7.594, 2.14, 3.343], [4.879, 8.26, 8.644], [2.8, 7.932, 5.754]]}}, "structure_relaxed_by_dft": {"cubic_cell_side_angstrom": 10.361, "positions_angstrom": {"Al": [[9.582, 10.344, 2.317], [7.584, 4.447, 1.582], [7.842, 9.784, 5.024], [2.159, 9.671, 8.401], [5.628, 9.732, 6.596], [6.856, 3.51, 5.762], [7.602, 6.45, 5.034], [2.307, 6.549, 8.926]], "Hf": [[7.302, 7.603, 1.282], [2.482, 4.127, 0.543], [4.678, 9.331, 3.186], [6.68, 0.27, 0.166], [5.196, 5.347, 10.088], [9.941, 3.679, 5.251], [2.562, 7.738, 1.217], [7.628, 3.548, 8.806], [9.669, 8.9, 9.807], [10.157, 5.816, 0.64], [4.268, 1.918, 4.925], [4.698, 1.827, 8.47], [2.463, 0.816, 0.497], [4.279, 4.884, 6.537], [10.006, 7.471, 3.473], [0.956, 0.216, 5.143], [10.262, 6.693, 6.538], [5.052, 5.588, 3.433], [9.848, 2.419, 0.505], [1.156, 3.221, 8.007], [4.989, 2.647, 1.658]], "O": [[2.973, 3.414, 7.138], [9.425, 0.053, 5.754], [8.188, 3.062, 6.859], [4.641, 1.179, 0.231], [6.358, 3.646, 0.242], [1.326, 4.964, 9.327], [8.467, 8.101, 4.835], [4.055, 7.328, 2.548], [6.126, 9.231, 1.708], [0.99, 7.515, 5.017], [6.32, 2.079, 4.828], [4.6, 0.912, 6.625], [9.215, 8.604, 1.718], [7.611, 8.958, 9.913], [4.087, 8.676, 6.901], [6.608, 6.864, 3.564], [2.854, 2.448, 1.787], [6.21, 5.201, 5.432], [6.304, 3.83, 2.826], [8.632, 6.878, 10.096], [4.124, 6.048, 8.23], [9.412, 0.02, 8.468], [1.134, 9.897, 9.923], [7.258, 0.152, 6.632], [0.292, 9.51, 3.527], [2.908, 0.859, 8.756], [3.041, 9.228, 4.497], [0.227, 4.699, 6.938], [4.143, 4.597, 1.768], [8.652, 3.038, 2.068], [8.806, 4.324, 0.032], [10.235, 1.962, 4.041], [9.484, 7.869, 8.009], [3.174, 6.101, 0.164], [5.351, 9.988, 8.781], [8.191, 6.207, 6.783], [8.147, 3.609, 4.47], [0.88, 7.338, 10.087], [4.176, 3.884, 4.623], [5.945, 9.441, 4.803], [8.792, 6.045, 2.144], [5.638, 3.43, 7.25], [6.395, 5.818, 1.332], [9.491, 2.568, 8.846], [6.661, 1.513, 1.783], [5.67, 7.399, 10.039], [0.375, 2.029, 6.559], [1.432, 2.492, 9.956], [4.581, 1.045, 3.151], [0.653, 1.148, 1.748], [4.004, 3.531, 9.679], [8.824, 0.598, 0.682], [3.824, 6.433, 5.186], [3.042, 8.323, 9.287], [6.799, 1.697, 8.981], [8.194, 0.353, 3.476], [6.798, 5.419, 8.749], [1.075, 6.778, 2.17], [0.675, 4.026, 1.505], [1.595, 9.581, 6.767], [2.314, 1.585, 4.429], [3.097, 9.618, 1.638], [6.402, 8.054, 7.413], [9.42, 5.819, 4.738], [1.809, 6.914, 7.282], [1.206, 4.119, 4.144]], "Ti": [[1.338, 2.647, 3.178], [7.685, 7.093, 8.305], [8.852, 1.064, 7.234], [7.555, 2.139, 3.329], [4.869, 8.234, 8.628], [2.785, 7.913, 5.74]]}}, "run_times": ["melt and quench on the learned potential PET-MAD-S 1.6 (with VASP's single points, to correct its pressure), 6 runs (98 to 101 atoms): 9,953 to 17,351 s each on 4 vCPUs (AMD EPYC).", "r²SCAN+rVV10 relaxation in VASP, 6 runs (98 to 101 atoms): 328 to 1,413 s each on 16 vCPUs (AMD EPYC, Intel Xeon).", "r²SCAN response to a field in VASP, 4 runs (98 to 101 atoms): 847 to 1,923 s each on 16 vCPUs (AMD EPYC, Intel Xeon).", "r²SCAN+rVV10 force constants in VASP, 4 runs (98 to 101 atoms): 601 to 1,578 s each on 16 vCPUs (AMD EPYC).", "r²SCAN+rVV10 elastic constants in VASP, 6 runs (98 to 101 atoms): 719 to 2,538 s each on 16 vCPUs (AMD EPYC, Intel Xeon).", "HSE06 levels in VASP, 4 runs (98 to 101 atoms): 141 to 320 s each on 16 vCPUs (AMD EPYC, Intel Xeon).", "r²SCAN optical spectrum in VASP, 4 runs (98 to 101 atoms): 606 to 1,064 s each on 16 vCPUs (AMD EPYC, Intel Xeon)."]}